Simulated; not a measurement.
{"formula": "BaMg2PtAl", "space_group": "P4/mmm", "property": "relaxed structure and formation energy", "method": {"name": "r²SCAN", "program": "dft", "known_error": "On alloys and other crystals with few anions or none in our tests, it missed measured formation enthalpies by 0.05 eV per atom and volumes by 1.5% on average. Its competing phases and elements may have used any of our builds. Put on one zero, their energies agreed within 0.13 meV per atom in nine of ten, but about one magnetic run in fifty ended in another state."}, "notes": ["A learned potential took the relaxation's first steps, and DFT finished it. No distortion of lower symmetry was looked for, except any that an order of spins or orbitals brings, so the crystal may be unstable against one.", "The values with spin–orbit coupling rest on a further run, with no atom moved and the spins started along c. All the others leave it out.", "The hull is built from a list of measured and predicted phases of these elements, in the same method. Most of those were relaxed by a learned potential and then loosely by DFT, which in a few left the potential's cell as it was.", "In our tests the cohesive energies of 22 transition metals missed by 0.4 eV per atom on average, and a compound carries its elements' errors in proportion.", "The states at the Fermi level are averaged over about 0.1 eV.", "The formation energy is relative to bcc Ba, hcp Mg, fcc Pt and fcc Al.", "Our list of phases has no other structure of this formula, so none was compared.", "r²SCAN can give a metal moments that are too large, or that the real one lacks, and can choose the wrong order."], "structure": {"cell": {"a": 5.134, "c": 4.855}, "sites": [["Ba", "1a", 0, 0, 0], ["Mg", "2e", 0, 0.5, 0.5], ["Pt", "1d", 0.5, 0.5, 0.5], ["Al", "1c", 0.5, 0.5, 0]], "relaxed_in": "r²SCAN", "before_relaxation": {"source": "a calculated one from the Alexandria database", "space_group": "P4/mmm", "cell": {"a": 5.152, "c": 4.887}, "sites": [["Ba", "1a", 0, 0, 0], ["Mg", "2e", 0, 0.5, 0.5], ["Pt", "1d", 0.5, 0.5, 0.5], ["Al", "1c", 0.5, 0.5, 0]]}}, "values": {"formation_energy_eV_per_atom": -0.564, "energy_above_hull_meV_per_atom": 52, "cohesive_energy_eV_per_atom": 3.51, "band_gap_eV": 0.0, "states_at_fermi_level_per_eV_per_atom": 0.22, "unenhanced_sommerfeld_coefficient_mJ_per_K2_per_mol_of_atoms": 0.52, "density_g_per_cm3": 5.29, "volume_Å3_per_atom": 25.59, "magnetic_order": "ferromagnetic", "kind_of_order_is_decided_in_this_method": true, "net_moment_μB_per_formula_unit": 0.91, "formation_energy_with_spin_orbit_eV_per_atom": -0.555, "band_gap_with_spin_orbit_eV": 0.0, "states_at_fermi_level_with_spin_orbit_per_eV_per_atom": 0.22, "dimensions_of_bonding": 3, "is_polar": false, "nearest_neighbours_Å": {"Pt–Al": 2.43, "Mg–Pt": 2.57, "Ba–Mg": 3.53}, "neighbours": {"Ba": "8 Mg at 3.53 Å and 4 Al at 3.63 Å [cuboctahedron]", "Mg": "2 Pt at 2.57 Å (180° apart), 4 Ba at 3.53 Å and 4 Al at 3.53 Å", "Pt": "2 Al at 2.43 Å and 4 Mg at 2.57 Å", "Al": "2 Pt at 2.43 Å (180° apart), 8 Mg at 3.53 Å and 4 Ba at 3.63 Å"}, "shortest_distances_of_other_pairs_Å": {"Mg–Mg": 3.63}, "lowest_mixture_of_other_formulas": [{"formula": "Mg2PtAl", "space_group": "P6_3/mmc", "share_of_atoms": 0.533, "formation_energy_eV_per_atom": -0.759, "structure_is_from": "OQMD"}, {"formula": "BaMg2", "space_group": "P6_3/mmc", "share_of_atoms": 0.2, "formation_energy_eV_per_atom": -0.097, "structure_is_from": "the Materials Project"}, {"formula": "Ba3Pt", "space_group": "R-3", "share_of_atoms": 0.133, "formation_energy_eV_per_atom": -0.579, "structure_is_from": "our own calculations"}, {"formula": "BaPtAl2", "space_group": "Cmcm", "share_of_atoms": 0.133, "formation_energy_eV_per_atom": -0.858, "structure_is_by_analogy": true}], "energy_above_that_mixture_meV_per_atom": 52}, "notes_on_the_results": {"notes": ["Its electrons could fill whole bands, but these overlap the next by at least 1.63 eV."]}, "run_times": {"relaxation_and_ground_state": ["The learned potential PET-MAD, first guess at the structure, which DFT may not use (5 atoms): 15 s on 4 vCPUs (AMD EPYC).", "r²SCAN single point, 12 runs: from 4 s (5 atoms, 250 k-points, light settings) to 51 s (5 atoms, 768 k-points, spin-polarised) on 4 vCPUs (Intel Xeon), summing to 4.1 min.", "r²SCAN single point, 2 runs (20 atoms, spin-polarised): 15 s (64 k-points, light settings) and 62 s (192 k-points) on 16 vCPUs (AMD EPYC).", "r²SCAN relaxation, 2 runs (5 atoms, 4 steps): 15 s (288 k-points, spin-polarised) and 25 s (686 k-points) on 4 vCPUs (Intel Xeon).", "r²SCAN single point with band energies (5 atoms, 768 k-points, bands at 165 k-points, spin-polarised): 10 s on 16 vCPUs (AMD EPYC).", "r²SCAN single point with density of states (5 atoms, 128 k-points, 1,024-point k-mesh for the density of states, spin-polarised): 35 s on 4 vCPUs (Intel Xeon).", "r²SCAN+SOC single point with density of states (5 atoms, 128 k-points, 1,024-point k-mesh for the density of states): 15 s on 16 vCPUs (AMD EPYC).", "Together these used 50 vCPU-minutes."]}}